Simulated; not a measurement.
{"formula": "K2BaSn2S4", "space_group": "C2/m", "property": "refractive index and optical absorption", "method": {"name": "r²SCAN+rVV10 by independent particles, moved to HSE06's gap, without excitons, local fields, phonons or spin–orbit coupling", "program": "dft", "known_error": "In our tests on 54 crystals with direct gaps over 1.2 eV, it missed the refractive index measured below the gap by 3% on average, while Abbe numbers were about a quarter too high, and absorption near the edge was often only half the measured."}, "notes": ["The onsets share the error of HSE06's gap. In our tests on 150 semiconductors to which it gave 1 to 4 eV, HSE06 missed the measured gap by 0.3 eV on average, and was up to about 1 eV too narrow in ionic ones."], "caution": "The crystal's structure or ground state is in some doubt; see the notes after the results.", "values": {"refractive_index_at_long_wavelengths": 2.6, "electronic_permittivity": 6.74, "refractive_index_at_589_nm": 3.36, "refractive_index_at_589_nm_by_polarisation": {"at 29° from a": 2.28, "at 57° from c": 2.49, "along b": 4.78}, "birefringence_at_long_wavelengths": 0.556, "birefringence_at_589_nm": 2.491, "abbe_number": null, "onset_of_direct_absorption_at_1_per_μm_eV": 1.44, "onset_above_band_gap_eV": 0.14, "onset_of_direct_absorption_at_10_per_μm_eV": 2.12, "direct_absorption_at_589_nm_per_μm": 8.5, "efficiency_of_an_ideal_solar_cell_0.5_μm_thick_by_direct_absorption_percent": 28.0}, "structure": {"cell": {"a": 17.812, "b": 4.106, "c": 8.221, "beta": 118.1}, "sites": [["K", "4i", 0.1132, 0, 0.5425], ["Ba", "2a", 0, 0, 0], ["Sn", "4i", 0.3012, 0, 0.9394], ["S", "4i", 0.1916, 0, 0.2593], ["S", "4i", 0.4461, 0, 0.2167]], "relaxed_in": "r²SCAN+rVV10", "starting_structure": "a calculated one from the Alexandria database"}, "ground_state": {"method": "r²SCAN+rVV10", "program": "dft", "energy_above_hull_meV_per_atom": 81, "magnetic_order": "none"}, "notes_on_the_results": {"notes": ["Every transition is moved up by 0.28 eV, which makes the least direct gap 1.38 eV, as in HSE06. The band gap in HSE06 is 1.30 eV, and without phonons nothing is absorbed between the two.", "The transition across r²SCAN+rVV10's least direct gap, at Γ, is weak: its Kane energy 2|p|²/m is 0.54 eV, as a mean over polarisations. The first transition at that point whose mean Kane energy is 1 eV or more lies 1.61 eV higher.", "Some polarisation reaches 1 per μm at 1.38 eV, and at 2.46 eV all of them do, a spread of 1.08 eV. The first polarisation lies at 28° from a and the last at 59° from c, 87° apart.", "Up to 8 eV, the mean ε₂, smoothed by 0.1 eV, has peaks of 7.3 at 2.4 eV, 8.5 at 4.3 eV, 6.6 at 5.4 eV and 6.0 at 7.3 eV.", "Light of 589 nm lies above the direct gap, so the index there is the real part of a complex one, which we haven't tested and which can change fast with the wavelength. The mean index doesn't rise from 656 nm to 486, where it is 3.10 and 2.54, so it has no Abbe number.", "Sunlight (AM1.5G) offers 35.8 mA/cm² above the band gap of 1.30 eV, of which a film 500 nm thick on a mirror, with no reflection at its front, absorbs 30.4 by direct transitions. With only the radiative loss of a perfect absorber with that gap, a film's efficiency would be 28.0%.", "The remaining notes are on the crystal's structure and ground state.", "The crystal's relaxation moved far from the starting structure.", "At its size, the gap in r²SCAN+rVV10 is typically 20 to 40% too narrow, by our tests, and can be under half the real one."]}, "run_times": {"this_property": ["HSE06 single point with band energies (9 atoms, 80 k-points, bands at 3 k-points): 10 s on 16 vCPUs (AMD EPYC).", "r²SCAN+rVV10 single point with independent-particle optics (9 atoms, 64 k-points, 32-point k-mesh for the optics, 93 bands, k·p interpolation between the k-points): 27 s on 4 vCPUs (Intel Xeon).", "r²SCAN+rVV10 single point with independent-particle optics (9 atoms, 64 k-points, 1 k-point for the optics, 20 empty bands): 20 s on 4 vCPUs (Intel Xeon).", "Together these used 5.8 vCPU-minutes."]}}